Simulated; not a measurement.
{"material": "amorphous Hf₅₄Zr₂₆Al₁₅La₅ oxide", "nominal_atomic_percent": {"Al": 5.17, "Hf": 18.62, "La": 1.72, "O": 65.52, "Zr": 8.97}, "how_its_cells_were_made": "The learned potential PET-MAD-S 1.6 cooled 6 melts of about 100 atoms (starting temperature 4300 to 4500 K) at 94 to 99 K/ps, with its pressure corrected to DFT's, to 45% of their starting temperature, and then to 300 K in a few ps. VASP, in r²SCAN+rVV10 without spin, then relaxed each glass's atoms and volume at 0 K. Springs kept the hot anions from pairing. So fast a quench leaves more disorder than a real glass has, and the composition may really crystallise or unmix.", "cell": "Number 2 of 6. One cell's values scatter about the glass's.", "atoms_in_the_cell": {"Al": 6, "Hf": 18, "La": 2, "O": 66, "Zr": 9}, "structure": {"method": "A learned potential's quench, last relaxed in r²SCAN+rVV10 by our DFT code.", "cubic_cell_side_angstrom": 10.648, "positions_angstrom": {"Al": [[6.32, 10.18, 2.19], [6.41, 5.85, 0.96], [4.67, 4.68, 2.86], [5.52, 2.01, 4.14], [3.2, 2.62, 1.61], [9.45, 5.14, 0.77]], "Hf": [[5.55, 1.21, 9.64], [9.35, 8.1, 2.01], [8.23, 4.01, 8.98], [5.69, 3.08, 7.07], [7.56, 10.47, 7.38], [0.26, 2.4, 9.98], [6.85, 6.78, 3.82], [5.26, 9.46, 5.04], [10.63, 2.3, 2.47], [9.31, 7.59, 8.73], [0.99, 4.75, 7.84], [9.96, 6.93, 5.42], [1.35, 5.36, 2.22], [7.23, 2.92, 1.16], [2.65, 3.09, 4.71], [8.56, 10.61, 0.03], [5.38, 8.54, 9.67], [2.45, 6.69, 4.88]], "La": [[2.37, 10.41, 0.14], [3.94, 4.3, 9.77]], "O": [[1.83, 3.27, 9.14], [4.13, 1.88, 0.34], [2.18, 6.35, 6.83], [0.53, 8.31, 8.98], [3.39, 4.97, 4.2], [6.23, 3.24, 9.66], [0.66, 5.92, 4.2], [3.34, 8.14, 10.48], [2.26, 9.43, 7.63], [1.67, 1.84, 1.23], [0.08, 10.39, 5.34], [5.99, 8.63, 3.23], [9.26, 0.88, 6.88], [1.98, 5.77, 9.33], [4.14, 2.77, 3.12], [10.64, 9.45, 2.83], [3.09, 4.42, 1.46], [4.16, 10.37, 9.22], [10.09, 3.41, 8.33], [4.68, 4.83, 7.5], [9.44, 5.73, 9.65], [4.3, 2.27, 5.62], [1.08, 8.19, 5.08], [6.88, 1.61, 7.94], [2.81, 9.81, 2.35], [9.5, 8.5, 6.79], [9.39, 1.58, 3.94], [5.66, 6.53, 10.19], [7.78, 4.75, 0.28], [6.15, 4.85, 4.0], [2.42, 6.96, 2.51], [1.27, 3.66, 3.24], [4.29, 2.11, 8.21], [3.39, 10.42, 5.29], [9.92, 1.05, 1.07], [8.11, 9.93, 2.16], [3.72, 8.15, 4.33], [0.6, 0.51, 9.43], [0.17, 3.95, 0.8], [5.16, 6.39, 2.32], [8.38, 5.77, 4.77], [5.43, 10.21, 6.92], [7.21, 7.72, 8.37], [5.67, 4.23, 1.38], [1.44, 1.46, 4.13], [7.2, 4.66, 7.41], [6.01, 7.43, 5.62], [7.4, 10.03, 5.36], [6.74, 10.13, 9.42], [4.47, 7.65, 8.05], [5.34, 9.32, 0.95], [8.75, 8.06, 4.02], [9.01, 8.58, 0.11], [7.71, 6.72, 1.91], [8.92, 3.74, 2.33], [6.76, 0.92, 0.81], [8.66, 2.31, 10.11], [6.84, 2.44, 3.01], [6.73, 2.55, 5.42], [1.48, 1.12, 7.01], [10.38, 6.41, 1.56], [5.49, 0.32, 3.6], [10.12, 6.09, 7.26], [9.52, 3.58, 5.59], [1.51, 3.64, 6.21], [9.06, 9.93, 8.76]], "Zr": [[1.75, 9.88, 4.13], [3.42, 0.42, 7.22], [8.03, 3.72, 4.32], [2.44, 7.57, 8.61], [9.05, 10.2, 4.23], [10.59, 1.95, 5.84], [0.24, 10.06, 7.6], [4.03, 8.13, 2.16], [5.97, 6.43, 7.35]]}}, "density": {"method": "The volume that VASP's r²SCAN+rVV10 gave after the learned potential's quench.", "known_error": "It was 4% from the measured density (root mean square) in 45 oxide glasses and dense films.", "g_per_cm3": 7.61}, "thermal_conductivity": {"method": "Calculated by the harmonic theory of Allen and Feldman, in r²SCAN+rVV10 without spin, by our plane-wave PAW DFT code. That relaxed the cell's atoms again at its volume, to 0.003 eV/Å, and found its force constants by perturbation theory, at 500 eV and Γ. They were interpolated to 4×4×4 wavevectors, with the long-ranged forces of the Born charges. A mode's diffusivity sums its couplings to the others by the heat flux, and we gave that sum's delta function a Gaussian's standard deviation of 1.2 meV, which is four spacings of the lower half of the modes. The modes have Bose–Einstein statistics, and the structure is frozen at every temperature. Anharmonicity, the long free paths of sound waves, any electrons' heat and a film's interfaces are left out.", "known_error": "It usually reads low, and it failed its check on films. For about 55 bulk oxide glasses at room temperature, it gave a median 0.8 of the measured value, and 0.65 to 1.1 for eight in ten. About a quarter of those were measured as diffusivities, which we multiplied by our own heat capacities. For 19 oxide and nitride films the median was 0.8 too, but that range was 0.5 to 1.6, and it predicted the changes between one laboratory's films no better than assuming none. In–Zn and In–Ga–Zn oxides read 0.45 to 0.75, and no oxide of Hf or Zr could be checked. Other temperatures are nearly unchecked, and the cold values can be much lower still, as Si₃N₄'s was at 100 K.", "cautions": ["Some of these results are doubtful; see the notes after them."], "at_300_k_w_per_m_k": 0.905, "along_x_y_and_z_at_300_k_w_per_m_k": [0.916, 0.916, 0.882], "by_temperature_w_per_m_k": {"100 K": 0.424, "150 K": 0.602, "200 K": 0.737, "250 K": 0.835, "300 K": 0.905, "400 K": 0.993, "500 K": 1.04, "600 K": 1.07}, "notes_on_the_results": {"cautions": ["In this cell, some interpolated modes away from Γ are imaginary, and are left out."]}}, "dielectric_response": {"method": "Perturbation theory in r²SCAN+rVV10 by our DFT code, on a shifted 2×2×2 mesh, with the ions' part from the harmonic modes at Γ. One soft mode can dominate that part in a cell.", "known_error": "These weren't themselves checked against measurements. In 356 oxide cells both constants were a median 2% above those of a method in VASP, whose static constant erred by about 25% against measured oxides. That one was 1.6 to 1.8 times too high for five of nine films with much La or Zr, and only 0.4 to 0.6 of the four highest measured constants, those of Nb₂O₅, SrTa₂O₆, LaLuO₃ and a bismuth borate.", "electronic_dielectric_constant": 4.36, "static_dielectric_constant": 21.9, "mean_born_charges_e": {"Al": 3.1, "Hf": 4.93, "La": 4.3, "O": -2.45, "Zr": 5.12}}, "run_times": ["r²SCAN+rVV10 relaxation, perturbation theory with a field and Allen–Feldman sums in our DFT code (101 atoms): 683 s on 16 vCPUs (AMD EPYC)."]}